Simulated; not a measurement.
{"formula": "NbNiAu", "space_group": "C2/m", "property": "plasma frequency and Fermi velocity", "method": {"name": "r²SCAN", "program": "The DFT code and BoltzTraP2 26.3.1", "known_error": "In our tests on 28 metals, its plasma frequencies missed the measured ones by 13% in the median and were mostly too high, most of all in the magnets Fe and FeSn, at 1.7 and 2.6 times the measured."}, "notes": ["BoltzTraP2 interpolated the bands from 614 irreducible k-points. The sums over the Fermi surface are at 300 K, without spin–orbit coupling. The plasma frequency is Drude's, unscreened. All electrons are taken to have one mean free path λ, which isn't calculated. Correlations that make electrons heavier are left out."], "structure": {"cell": {"a": 9.139, "b": 2.857, "c": 7.629, "beta": 114.87}, "sites": [["Nb", "4i", 0.0049, 0, 0.2799], ["Ni", "4i", 0.3292, 0, 0.4229], ["Au", "4i", 0.3316, 0, 0.905]], "relaxed_in": "r²SCAN", "starting_structure": "a calculated one from the Alexandria database"}, "values": {"plasma_frequency_eV": 4.67, "rms_fermi_velocity_1e5_m_per_s": 4.78, "resistivity_times_mean_free_path_1e-16_ohm_m2": 11.2, "lowest_plasma_frequency_eV": 3.3, "highest_plasma_frequency_eV": 6.27, "resistivity_times_mean_free_path_along_best_axis_1e-16_ohm_m2": 6.4, "resistivity_times_mean_free_path_along_worst_axis_1e-16_ohm_m2": 20.0}, "ground_state": {"method": "r²SCAN", "program": "dft", "energy_above_hull_meV_per_atom": 45, "magnetic_order": "none"}, "notes_on_the_results": {"notes": ["The plasma frequency is 6.27 eV along b, 3.90 at 8° from the normal to the ab plane and 3.30 at 8° from a, with a root mean square of 4.67. On their own k-mesh, these sums have 0.55 states per eV and atom at the Fermi level.", "The resistivity times λ is 6.40 × 10⁻¹⁶ Ω m² along b, 16.0 at 12° from the normal to the ab plane and 20.0 at 12° from a, with a harmonic mean of 11.2."]}, "run_times": {"this_property": ["r²SCAN single point with band energies (6 atoms, 525 k-points, bands at 216 k-points): 34 s on 4 vCPUs (Intel Xeon).", "r²SCAN single point with band energies, 2 runs (6 atoms, 525 k-points): 7 s (bands at 320 k-points) and 8 s (bands at 614 k-points) on 16 vCPUs (AMD EPYC).", "BoltzTraP2, band interpolation and Boltzmann transport, 2 runs (6 atoms, 6 bands): 4 s (216 irreducible k-points) and 7 s (614 irreducible k-points) on 4 vCPUs (AMD EPYC).", "Together these used 7.0 vCPU-minutes."]}}